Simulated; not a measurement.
{"formula": "Ge5Si11", "space_group": "P1", "property": "point defect", "of": {"defect": "Ga on Ge's site", "site": ["Ge", "1a", 0.4946, 0.4347, 0.6924]}, "method": {"name": "r²SCAN supercell at one k-point, searched from several starting structures in PBEsol, corrected for its size, and set against HSE06's band edges", "program": "VASP 6.6.1, with our DFT code for the band edges and the permittivity, and pydefect 0.10.1 for the correction", "known_error": "Twenty-four acceptors' levels were 0.26 eV from measured ones on average, and mostly too deep; formation energies were 0.5 eV off for Schottky and Frenkel pairs, nearly all in halides, and a like calculation of neutral oxygen vacancies was 0.8 eV off."}, "notes": ["Only the nearest neighbours are listed, so longer bonds may be left out."], "values": {"host_band_gap_eV": 1.08, "stable_charges": [0, -1], "transition_levels": [{"charges": "0/-1", "above_valence_band_eV": 0.03, "below_conduction_band_eV": 1.05, "kind": "shallow acceptor"}], "formation_energy_with_fermi_level_at_valence_band_top_eV": {"0": 0.67, "-1": 0.7}, "formation_energy_with_fermi_level_in_mid_gap_eV": 0.16, "growth_for_these_energies": {"favours_the_defect": "most", "chemical_potentials_from_elements_at_0_K_eV": {"Ga": 0.0, "Ge": 0.0}, "in_equilibrium_with": ["the phases into which the crystal would decompose, in its place", "elemental Ga", "elemental Si"]}}, "structure": {"cell": {"a": 6.746, "b": 10.303, "c": 10.304, "alpha": 81.78, "beta": 83.73, "gamma": 70.9}, "sites": [["Ge", "1a", 0, 0, 0], ["Ge", "1a", 0.0012, 0.2508, 0.2502], ["Ge", "1a", 0.0026, 0.8747, 0.3741], ["Ge", "1a", 0.3693, 0.6746, 0.7389], ["Ge", "1a", 0.3714, 0.4253, 0.4812], ["Ge", "1a", 0.3719, 0.0438, 0.6136], ["Ge", "1a", 0.4946, 0.4347, 0.6924], ["Ge", "1a", 0.5025, 0.1852, 0.4356], ["Ge", "1a", 0.8723, 0.7317, 0.5513], ["Ge", "1a", 0.8784, 0.3564, 0.674], ["Si", "1a", 0.0007, 0.6251, 0.1264], ["Si", "1a", 0.0001, 0.375, 0.8794], ["Si", "1a", 0.3711, 0.2931, 0.8656], ["Si", "1a", 0.3738, 0.547, 0.1103], ["Si", "1a", 0.3793, 0.17, 0.2312], ["Si", "1a", 0.3799, 0.7965, 0.3584], ["Si", "1a", 0.379, 0.9192, 0.9876], ["Si", "1a", 0.4967, 0.8105, 0.562], ["Si", "1a", 0.4994, 0.3132, 0.0637], ["Si", "1a", 0.4984, 0.0608, 0.8182], ["Si", "1a", 0.5018, 0.9369, 0.188], ["Si", "1a", 0.502, 0.5654, 0.3093], ["Si", "1a", 0.5016, 0.6868, 0.9424], ["Si", "1a", 0.8707, 0.2367, 0.0467], ["Si", "1a", 0.8692, 0.9836, 0.7971], ["Si", "1a", 0.8729, 0.8577, 0.1716], ["Si", "1a", 0.8732, 0.4874, 0.2966], ["Si", "1a", 0.874, 0.608, 0.9261], ["Si", "1a", 0.878, 0.1089, 0.4239], ["Si", "1a", 0.9922, 0.7503, 0.7564], ["Si", "1a", 0.9958, 0.4991, 0.4983], ["Si", "1a", 0.9956, 0.1209, 0.6269]], "relaxed_in": "r²SCAN", "starting_structure": "a calculated one from the Open Quantum Materials Database"}, "ground_state": {"method": "r²SCAN", "program": "our DFT code", "energy_above_hull_meV_per_atom": 7, "magnetic_order": "none"}, "notes_on_the_results": {"notes": ["Charges from +1 to −1 were calculated, in a supercell of 64 atoms whose images lie 10.3 Å apart. There, at one mean-value k-point, away from Γ, VASP relaxed eight defect structures with PBEsol, and then, with r²SCAN, the best at each charge that the defect held. A relaxation stops, often at its first step in the second functional, once it is predicted to gain under 4 meV more in the first or 8 meV in the second, and that gain is counted. One that runs out of steps may have up to 50 meV left. The size correction (after Kumagai and Oba) uses a static permittivity of 12.6 to 12.7 by axis. Of three sites it is on the one that is lowest at a charge of −1, by 0.09 and 0.11 eV in PBEsol. Its other charges were started only there, and on another site its levels may differ. Of the ten sites that Ge has, only three were calculated.", "Aligned by the mean electrostatic potential, HSE06's valence-band top lies 0.22 eV below r²SCAN's, and its conduction-band bottom 0.11 eV above r²SCAN's, whose gap is 0.75 eV with the supercell's settings. Unless it is said below, a deep level stays put while those edges move, so its depth changes by that edge's shift.", "The level (0/−1) is shallow: no deeper state of its hole was found by a search that began in PBEsol, and a hydrogen-like model with a calculated band mass of 0.36 free-electron masses binds it by roughly 0.03 eV.", "At a charge of −1, it has 1 Si at 2.39 Å and 3 Ge at 2.42 Å, where Ge had 1 Si at 2.39 Å and 3 Ge at 2.44 Å.", "These energies put the crystal 7 meV per atom above its competing phases of other formulas, which is within the functional's error, so it is taken as level with them, which narrows the chemical potentials' range or fixes them.", "With the Fermi level less than 0.38 eV below the conduction-band bottom its energy is below zero, so it would form until it had pushed the Fermi level back.", "The remaining notes are on the crystal's structure and ground state.", "At its size, the gap in r²SCAN is typically 20 to 40% too narrow, by our tests, and can be under half the real one."]}, "run_times": {"this_property": ["Our DFT code, r²SCAN single point (32 atoms, 18 k-points): 14 s on 16 vCPUs (AMD EPYC).", "Our DFT code, HSE06 single point with band energies (32 atoms, 16 k-points, bands at 7 k-points): 7.6 min on 32 vCPUs (AMD EPYC).", "Our DFT code, r²SCAN single point with band energies (32 atoms, 32 k-points, bands at 4 k-points): 20 s on 16 vCPUs (AMD EPYC).", "Our DFT code, r²SCAN DFPT Γ-point phonons, permittivity and Born charges with their ground state (32 atoms, 40 k-points, 105-point k-mesh for the density and further k-points of its own for the field's response): 24 min on 16 vCPUs (AMD EPYC).", "pydefect, finite-size charge corrections, 7 runs: 2 to 3 s each on 4 vCPUs (AMD EPYC), summing to 18 s.", "Its runs, timed or not, include those on the perfect crystal, and any on an element, but not those behind its hull of competing phases."]}}